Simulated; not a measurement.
{"formula": "NpCu5Al7", "space_group": "Imm2", "property": "Bader charges", "method": {"name": "r²SCAN, with Bader's analysis of the density", "program": "our DFT code", "known_error": "In our tests on over 100 crystals, our DFT code's and VASP's mean charges of an element differed by 0.01 e in the median, and by about 0.3 e at most, in perchlorates, where our DFT code's match a calculation with all the electrons."}, "notes": ["Sites are numbered by element in the order of the structure's list, and are given only where an element's atoms differ by 0.05 e or more.", "A Bader charge is not an oxidation state: in a salt it's usually smaller, and in an alloy it also counts how the atoms share the space.", "Our own script averages the atoms' charges, and gives any maximum of the density on a bond between two like atoms of a non-metal or metalloid to those atoms.", "Electrons between the atoms, as in an electride, count as an atom's unless the density has a maximum there.", "The values leave out spin–orbit coupling.", "The remaining notes are on the crystal's structure and ground state.", "A partly filled 5f shell has several states in r²SCAN, and a calculation can end in one that is up to 0.1 eV per atom above the lowest, with another gap and another ranking of the magnetic orders. In our tests, r²SCAN's volumes for metals with moments on uranium, plutonium or americium ran from 6% too small to 15% too large.", "The ground state's moments on neptunium are the spins alone, without the orbital moments that spin–orbit coupling brings. The real moments on neptunium, and their order, may be quite different, and in many such metals they vanish.", "DFT can miss strong correlation in the 5f bands of neptunium, so the real states at the Fermi level may be quite different.", "r²SCAN can give a metal moments that are too large, or that the real one lacks, and can choose the wrong order."], "structure": {"cell": {"a": 5.035, "b": 8.725, "c": 8.702}, "sites": [["Np", "2a", 0, 0, 0], ["Cu", "2b", 0, 0.5, 0.2716], ["Cu", "8e", 0.2488, 0.2518, 0.7487], ["Al", "2a", 0, 0, 0.351], ["Al", "2a", 0, 0, 0.6539], ["Al", "2b", 0, 0.5, 0.725], ["Al", "4d", 0, 0.2906, 0.4935], ["Al", "4d", 0, 0.3477, 0.0072]], "relaxed_in": "r²SCAN", "starting_structure": "a calculated one from the Alexandria database"}, "values": {"mean_charges_e": {"Np": 1.04, "Cu": -1.16, "Al": 0.68}, "charges_of_unlike_sites_e": {"Cu1": -0.75, "Cu2": -1.26, "Al1": 0.27, "Al2": 0.83, "Al3": 0.75, "Al4": 0.81, "Al5": 0.64}, "mean_basin_volumes_Å3": {"Np": 21.5, "Cu": 16.8, "Al": 12.2}}, "ground_state": {"method": "r²SCAN", "program": "our DFT code", "energy_above_hull_meV_per_atom": 0, "magnetic_order": "antiferromagnetic"}, "run_times": {"this_property": ["Our DFT code, r²SCAN single point with Bader charges (26 atoms, 250 k-points, spin-polarised): 2.4 min on 16 vCPUs (Intel Xeon)."]}}